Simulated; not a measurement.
{"formula": "CrO(OH)", "space_group": "R3m", "property": "dielectric response", "method": {"name": "r²SCAN+U+rVV10 (U = 1 eV on Cr) finite displacements for the vibrations and the Born charges, by forces and Berry phases, and HSE06 perturbation theory for the electronic permittivity, at 0 K, in its magnetic order and averaged over that order's domains", "program": "dft", "known_error": "In our tests of this method on magnetic insulators in which HSE06 gave a value, most of them with a U, the electronic permittivity was typically 5% from the measured one (12 crystals, whose mean errors reached 10%), and the static one typically 7% (15, many measured at room temperature, whose mean errors reached 21%), but no tested crystal was molecular or hydrogen-bonded."}, "notes": ["Perturbation theory here doesn't take r²SCAN with spin, so the electronic permittivity is HSE06's, on the same structure.", "Any group that turns in the real crystal, and would add to the static permittivity, is held here in one orientation.", "The indices and the reflectance, at normal incidence, hold well below the gap and above the vibrations, and the polarisability is by Clausius and Mossotti's relation. A single permittivity is a mean over directions, and the single index and the reflectance follow from the mean electronic permittivity. The principal indices are listed lowest first, and the birefringence is their spread.", "Tensors have x along a and y in the plane of a and b, and a Born tensor is that of the atom at its site's listed position, with a row for each direction of the field. An element's sites are numbered in the structure's order.", "The listed frequencies are harmonic, at Γ and transverse, with each degenerate set given once. Stability away from Γ wasn't calculated.", "The static permittivity is for a cell that keeps its shape, so it leaves out any part from a piezoelectric strain.", "The remaining notes are on the crystal's structure and ground state.", "A real form can lie above another if it is made at high pressure or temperature. DFT can also misrank two forms, as r²SCAN puts rutile above anatase, and hcp Co above bcc.", "In our tests on oxides, the gap in r²SCAN with a U missed measured ones by 0.5 eV on average, and was about as often too wide as too narrow.", "r²SCAN+U+rVV10 can choose the wrong magnetic order, or give one to a crystal that really has none."], "caution": "Some of these results are doubtful; see the notes after them.", "values": {"static_permittivity": 8.97, "electronic_permittivity": 3.95, "ionic_permittivity": 5.02, "refractive_index": 1.99, "principal_refractive_indices": [1.888, 2.036, 2.036], "birefringence": 0.148, "reflectance_below_the_gap": 0.109, "electronic_polarisability_Å3_per_formula_unit": 4.07, "static_permittivity_tensor": [[7.91, 0, 0], [0, 7.91, 0], [0, 0, 11.1]], "electronic_permittivity_tensor": [[4.15, 0, 0], [0, 4.15, 0], [0, 0, 3.57]], "born_charges_e": [{"site": "Cr", "mean": 2.91, "tensor": [[3.53, 0, 0], [0, 3.53, 0], [0, 0, 1.65]]}, {"site": "O1", "mean": -2.03, "tensor": [[-2.0, 0, 0], [0, -2.0, 0], [0, 0, -2.07]]}, {"site": "O2", "mean": -1.9, "tensor": [[-1.68, 0, 0], [0, -1.68, 0], [0, 0, -2.35]]}, {"site": "H", "mean": 1.03, "tensor": [[0.16, 0, 0], [0, 0.16, 0], [0, 0, 2.77]]}], "infrared_active_frequencies_cm-1": [449, 493, 526, 658, 1182, 1973], "permittivity_that_each_adds": [0.43, 2.02, 1.53, 0.1, 0.06, 0.89], "other_optical_frequencies_cm-1": [], "highest_polar_longitudinal_frequency_cm-1": 2645}, "measured": ["Measured on HCrO2 (R-3m): refractive index 2.155 (at 589 nm, middle principal value).", "Measured on CrO(OH) (phase not stated): refractive index 2.155 (at 589 nm, in the basal plane).", "Measured on HCrO2 (R-3m): refractive index 1.975 (at 589 nm, least principal value)."], "structure": {"cell": {"a": 2.978, "c": 13.428}, "sites": [["Cr", "3a", 0, 0, 0], ["O", "3a", 0, 0, 0.4051], ["O", "3a", 0, 0, 0.5892], ["H", "3a", 0, 0, 0.5107]], "relaxed_in": "r²SCAN+U+rVV10 (U = 1 eV on Cr)", "starting_structure": "a measured one, of the deuterated compound, from the Crystallography Open Database"}, "ground_state": {"method": "r²SCAN+U+rVV10", "program": "dft", "energy_above_hull_meV_per_atom": 20, "magnetic_order": "antiferromagnetic"}, "notes_on_the_results": {"notes": ["Of the 5.02 that the ions add to the mean permittivity, 2.02 comes from the vibration at 493 cm⁻¹ (kinetic energy 68% O and 30% Cr), 1.53 from that at 526 cm⁻¹ (74% O and 24% Cr) and 0.89 from that at 1973 cm⁻¹ (90% H and 10% O). The lowest vibration that adds 0.1 or more is at 449 cm⁻¹ (90% O), and adds 0.43. The polar vibrations' mean frequency, weighted by what each adds and taken over inverse squares, is 553 cm⁻¹.", "The lowest optical vibration's kinetic energy is 90% O, and the highest one's 90% H and 10% O.", "A proton lies in a short hydrogen bond, which harmonic vibrations describe poorly.", "For comparison, the crystal was relaxed again and calculated wholly in PBEsol, with a U of 2.8 eV on Cr, without dispersion forces. Its volume there is 0.8% smaller. Its gap on the k-mesh is then 2.71 eV. That gives a mean electronic permittivity of 4.63 and a static one of 16.7, with the lowest vibration at 436 cm⁻¹. That relaxation, and any run in PBEsol with phonons or Berry phases, count in this record's times, but not in its values.", "The remaining notes are on the crystal's structure and ground state.", "The crystal lies 20 meV per atom above another structure of this formula, a measured one (COD 1008756) in space group Pmn2_1.", "In its magnetic order, a distortion strains the crystal by up to 0.6%, which is averaged out in the structure that is given."]}, "run_times": {"this_property": ["r²SCAN+U+rVV10 finite-difference Γ-point phonons with their ground state (8 atoms, 128 k-points, spin-polarised): 55 s on 16 vCPUs (Intel Xeon).", "r²SCAN+U+rVV10 single point with Berry-phase polarisation, 9 runs (8 atoms, 320 k-points, spin-polarised): 14 to 24 s each on 4 vCPUs (Intel Xeon), summing to 3.1 min.", "r²SCAN+U+rVV10 single point with Berry-phase polarisation, 8 runs (8 atoms, 320 k-points, spin-polarised): 9 to 14 s each on 16 vCPUs (Intel Xeon), summing to 89 s.", "HSE06 single point (8 atoms, 36 k-points, spin-polarised): 10 s on 16 vCPUs (Intel Xeon).", "HSE06 DFPT permittivity and Born charges with their ground state (8 atoms, 36 k-points, further k-points of its own for the field's response, spin-polarised): 94 s on 16 vCPUs (Intel Xeon).", "PBEsol+U single point (8 atoms, 128 k-points, spin-polarised): 8 s on 4 vCPUs (Intel Xeon).", "PBEsol+U relaxation (8 atoms, 128 k-points, spin-polarised, 9 steps): 15 s on 4 vCPUs (Intel Xeon).", "PBEsol+U relaxation (8 atoms, 576 k-points, spin-polarised, 2 steps): 14 s on 16 vCPUs (Intel Xeon).", "PBEsol+U single point with band energies (8 atoms, 576 k-points, bands at 234 k-points, spin-polarised): 20 s on 16 vCPUs (Intel Xeon).", "PBEsol+U single point with band energies (8 atoms, 576 k-points, bands at 5 k-points, spin-polarised): 14 s on 4 vCPUs (Intel Xeon).", "PBEsol+U DFPT Γ-point phonons, permittivity and Born charges with their ground state (8 atoms, 216 k-points, further k-points of its own for the field's response, spin-polarised): 30 s on 16 vCPUs (Intel Xeon).", "Together these used 98 vCPU-minutes."]}}